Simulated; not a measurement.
{"material": "PdCu on Ga₂AsSb(110)", "family": "metallic compounds on III–V and II–VI semiconductors", "design": {"semiconductor": "Ga2AsSb", "face": "(110)", "contact": "PdCu"}, "name": "PdCu on Ga₂AsSb(110)", "semiconductor": "Ga2AsSb", "semiconductor_face": "(110)", "contact": "PdCu", "contact_structure": "relaxed from COD 9008813", "contact_space_group": "Pm-3m", "spin": "none, so any magnetic order is left out", "terminating_element": null, "segregated_element": null, "method": "Periodic cells of alternating semiconductor and contact, each with two interfaces and its own orientation of the contact, which takes the strain. The learned potential PET-MAD chose each cell's endings and arrangement. Our DFT code then relaxed all but the semiconductor's middle in r²SCAN (PAW, 480 eV). A barrier joins r²SCAN's Fermi level to the bulk's HSE06 band edges through the electrostatic potential in that middle, with spin–orbit coupling in the valence edge. It and the interface energy are means of the cell's two interfaces. The interface energy is against the bulk semiconductor and the strained contact, whose strain energy is the learned potential's, at the chemical potentials given, which are in the middle of any range that is left free, and against the pure element for any added atoms. That with no reservoir has each cell at the potentials that favour it least, of those that the two crystals allow with the difference between the two mixed elements held as given. A relaxation has settled once its forces are under 0.12 eV/Å and the next step promises under 0.03 eV, or once they are under 0.35 eV/Å and two steps have gained under 0.03 eV.", "check_against_measurements": {"summary": "This method failed its comparison with measurements on such contacts. Against 47 published barriers of cleanly laid contacts on III–V crystals, nearly all pure metals and two on an antimony-covered face, it was 0.30 eV off (root mean square), and 0.19 eV too low on average. The difference between two contacts on one crystal was 0.22 eV off, which is worse than the 0.17 eV of predicting none, though the difference between two semiconductors under one metal did beat that. These compounds, the ordered alloys and interface energies are unchecked. So these values are this method's, and aren't known to be a real contact's.", "properties": {}}, "notes": ["arsenic's chemical potential is against its layers as r²SCAN relaxed them, which lie much further apart than in grey arsenic", "every interface is clean and at 0 K; the search lets the outer 3 to 4 Å of each crystal mix, which for a reactive metal can take up most or all of the contact, as that may be only 11 Å thick", "the search is short and can miss the lowest arrangement, and the barriers have no image lowering or band bending", "the k-mesh is shifted to leave out the zone's centre, so states at a band's very edge aren't sampled; a negative barrier means that the Fermi level lies in the band, and its size is rough", "VASP supplied the band edges' small steps from the k-mesh to the true extrema, and the spin–orbit shift", "the two mixed elements' chemical potentials differ as the energies of formation of GaAs and GaSb do, or as nearly as the contact allows", "Ga₂AsSb is an ordered crystal, which stands for the alloy with equal parts", "a parent compound's calculated gap is 0.2 to 0.4 eV too narrow, so this crystal's is probably narrower than the real alloy's"], "caution": "Some of these results are doubtful; see the notes after them.", "electron_barrier_eV": 0.18, "hole_barrier_eV": 0.23, "hse06_band_gap_eV": 0.41, "interface_energy_J_per_m2": -0.19, "interface_energy_with_no_reservoir_J_per_m2": -0.03, "values_are": "means over the cells", "cells_without_a_result": 0, "barrier_standard_error_eV": 0.07, "barrier_standard_error_is": "from the 0.14 eV by which such a contact's cells usually scatter", "chemical_potentials_against_the_elements_eV": {"Ga": -0.2, "As": -0.63, "Sb": -0.2, "Pd": -0.13, "Cu": -0.13}, "cells": [{"contact_face": "(100)", "contact_strains_percent": [-0.9, -6.6], "area_angstrom2": 49.3, "formula": "As11Cu24Ga23Pd33Sb12", "electron_barrier_eV": 0.25, "hole_barrier_eV": 0.16, "interface_energy_J_per_m2": -0.36, "rough_electron_barriers_at_the_semiconductors_upper_and_lower_faces_from_the_field_in_its_middle_eV": [0.32, 0.18], "k_mesh": [4, 4, 1], "largest_force_eV_per_angstrom": 0.082, "relaxation_settled": true, "thickest_mixed_layer_angstrom": 4.3, "contact_atoms": 57, "contact_atoms_over_3.6_angstrom_from_the_semiconductors": 29, "structure_from_the_learned_potential": {"lattice_angstrom": [[0.0, 5.905, 0.0], [-8.351, 0.0, 0.0], [0.321, -2.957, 38.396]], "species": ["Pd", "Pd", "Pd", "Pd", "Pd", "Pd", "Cu", "Cu", "Cu", "Cu", "Cu", "Cu", "Pd", "Pd", "Pd", "Pd", "Pd", "Pd", "Ga", "Ga", "Sb", "Sb", "Pd", "Pd", "As", "As", "Ga", "Ga", "Ga", "Ga", "Sb", "Sb", "As", "Ga", "As", "Ga", "Ga", "Sb", "Ga", "Sb", "As", "Ga", "As", "Ga", "Ga", "Sb", "Ga", "Sb", "As", "Ga", "As", "Ga", "Ga", "Sb", "Ga", "Sb", "As", "Ga", "As", "Ga", "Ga", "Pd", "Sb", "Pd", "Sb", "As", "Ga", "Pd", "Pd", "Pd", "Pd", "Pd", "Cu", "Cu", "Cu", "Cu", "Cu", "Ga", "Cu", "Pd", "Pd", "Pd", "Pd", "Pd", "Pd", "Cu", "Cu", "Cu", "Cu", "Cu", "Cu", "Pd", "Pd", "Pd", "Pd", "Pd", "Pd", "Cu", "Cu", "Cu", "Cu", "Cu", "Cu"], "cartesian_positions_angstrom": [[-1.303, 3.28, -16.837], [-6.905, 3.282, -16.82], [-4.109, 3.274, -16.816], [-1.307, 6.243, -16.53], [-6.902, 6.24, -16.514], [-4.107, 6.252, -16.54], [-2.673, 1.972, -15.124], [-5.505, 4.608, -15.107], [-5.555, 1.972, -15.066], [-8.269, 1.962, -15.046], [-2.676, 4.606, -15.083], [-8.316, 4.609, -15.055], [-4.099, 6.261, -13.657], [-6.907, 6.192, -13.512], [-1.359, 6.247, -13.46], [-4.094, 3.27, -13.358], [-1.333, 3.228, -13.238], [-6.868, 3.377, -13.213], [-5.284, 4.939, -11.89], [-8.438, 4.836, -11.811], [-8.08, 1.725, -11.54], [-2.855, 1.689, -11.535], [-5.477, 1.582, -11.475], [-2.751, 4.888, -11.347], [-4.234, 4.555, -9.324], [-8.245, 4.34, -9.362], [-6.105, 2.914, -9.476], [-2.111, 3.18, -9.367], [-8.35, 5.8, -7.327], [-4.183, 5.864, -7.238], [-2.084, 1.488, -7.345], [-6.277, 1.477, -7.305], [-4.176, 4.429, -5.22], [-6.264, 3.055, -5.22], [-8.351, 4.429, -5.22], [-2.088, 3.055, -5.22], [-4.176, 5.803, -3.132], [-6.264, 1.476, -3.132], [-8.351, 5.803, -3.132], [-2.088, 1.476, -3.132], [-4.176, 4.429, -1.044], [-6.264, 3.055, -1.044], [-8.351, 4.429, -1.044], [-2.088, 3.055, -1.044], [-4.176, 5.803, 1.044], [-6.264, 1.476, 1.044], [-8.351, 5.803, 1.044], [-2.088, 1.476, 1.044], [-4.176, 4.429, 3.132], [-6.264, 3.055, 3.132], [-8.351, 4.429, 3.132], [-2.088, 3.055, 3.132], [-4.176, 5.803, 5.22], [-6.264, 1.476, 5.22], [-8.351, 5.803, 5.22], [-2.088, 1.476, 5.22], [-4.184, 4.372, 7.143], [-1.993, 3.087, 7.343], [-8.324, 4.494, 7.435], [-6.322, 3.027, 7.341], [-4.799, 0.251, 8.66], [-5.365, 2.432, 9.53], [-2.646, 1.85, 9.742], [-8.043, 4.894, 9.967], [-7.794, 1.639, 10.125], [-5.411, 4.826, 10.643], [-2.074, 4.98, 10.67], [-3.757, 3.296, 11.701], [-3.739, 0.377, 12.026], [-0.998, 3.028, 11.823], [-6.692, 0.318, 12.216], [-6.622, 3.232, 12.047], [-0.988, 0.399, 12.437], [-2.404, 4.58, 13.585], [-5.054, 4.614, 13.631], [-5.11, 1.919, 13.678], [-2.463, 1.954, 13.696], [-8.025, 4.544, 13.706], [-7.99, 1.924, 13.805], [-1.027, 0.271, 15.145], [-6.555, 0.261, 15.126], [-6.539, 3.313, 15.396], [-1.039, 3.303, 15.45], [-3.771, 0.295, 15.16], [-3.783, 3.291, 15.455], [-7.954, 1.644, 16.851], [-5.172, 1.628, 16.878], [-2.406, 1.627, 16.905], [-7.956, 4.905, 16.928], [-5.16, 4.916, 16.938], [-2.418, 4.916, 16.959], [-6.57, 0.344, 18.642], [-3.791, 0.342, 18.687], [-0.993, 0.342, 18.65], [-6.564, 3.256, 18.341], [-3.791, 3.255, 18.386], [-1.001, 3.256, 18.358], [-7.952, 1.973, 20.116], [-5.195, 1.966, 20.138], [-2.384, 1.965, 20.136], [-7.949, 4.588, 20.089], [-5.2, 4.593, 20.107], [-2.381, 4.595, 20.102]]}, "structure_relaxed_in_r2scan": {"lattice_angstrom": [[0.0, 5.905, 0.0], [-8.351, 0.0, 0.0], [0.318, -2.953, 38.347]], "species": ["Pd", "Pd", "Pd", "Pd", "Pd", "Pd", "Cu", "Cu", "Cu", "Cu", "Cu", "Cu", "Pd", "Pd", "Pd", "Pd", "Pd", "Pd", "Ga", "Ga", "Sb", "Sb", "Pd", "Pd", "As", "As", "Ga", "Ga", "Ga", "Ga", "Sb", "Sb", "As", "Ga", "As", "Ga", "Ga", "Sb", "Ga", "Sb", "As", "Ga", "As", "Ga", "Ga", "Sb", "Ga", "Sb", "As", "Ga", "As", "Ga", "Ga", "Sb", "Ga", "Sb", "As", "Ga", "As", "Ga", "Ga", "Pd", "Sb", "Pd", "Sb", "As", "Ga", "Pd", "Pd", "Pd", "Pd", "Pd", "Cu", "Cu", "Cu", "Cu", "Cu", "Ga", "Cu", "Pd", "Pd", "Pd", "Pd", "Pd", "Pd", "Cu", "Cu", "Cu", "Cu", "Cu", "Cu", "Pd", "Pd", "Pd", "Pd", "Pd", "Pd", "Cu", "Cu", "Cu", "Cu", "Cu", "Cu"], "cartesian_positions_angstrom": [[-1.294, 3.279, -16.787], [-6.895, 3.269, -16.759], [-4.097, 3.271, -16.745], [-1.298, 6.219, -16.546], [-6.896, 6.224, -16.534], [-4.094, 6.222, -16.536], [-2.653, 1.919, -15.112], [-5.524, 4.628, -15.089], [-5.537, 1.915, -15.066], [-8.27, 1.909, -15.04], [-2.644, 4.626, -15.064], [-8.292, 4.624, -15.042], [-4.084, 6.227, -13.638], [-6.894, 6.18, -13.472], [-1.329, 6.227, -13.421], [-4.088, 3.269, -13.407], [-1.308, 3.226, -13.249], [-6.861, 3.321, -13.23], [-5.284, 4.901, -11.916], [-8.375, 4.814, -11.819], [-8.08, 1.699, -11.481], [-2.845, 1.697, -11.643], [-5.459, 1.63, -11.491], [-2.726, 4.842, -11.338], [-4.28, 4.586, -9.353], [-8.265, 4.368, -9.352], [-6.142, 2.934, -9.48], [-2.126, 3.181, -9.384], [-8.354, 5.808, -7.316], [-4.191, 5.86, -7.242], [-2.092, 1.495, -7.356], [-6.282, 1.478, -7.307], [-4.176, 4.429, -5.22], [-6.264, 3.055, -5.22], [-8.351, 4.429, -5.22], [-2.088, 3.055, -5.22], [-4.176, 5.803, -3.132], [-6.264, 1.476, -3.132], [-8.351, 5.803, -3.132], [-2.088, 1.476, -3.132], [-4.176, 4.429, -1.044], [-6.264, 3.055, -1.044], [-8.351, 4.429, -1.044], [-2.088, 3.055, -1.044], [-4.176, 5.803, 1.044], [-6.264, 1.476, 1.044], [-8.351, 5.803, 1.044], [-2.088, 1.476, 1.044], [-4.176, 4.429, 3.132], [-6.264, 3.055, 3.132], [-8.351, 4.429, 3.132], [-2.088, 3.055, 3.132], [-4.176, 5.803, 5.22], [-6.264, 1.476, 5.22], [-8.351, 5.803, 5.22], [-2.088, 1.476, 5.22], [-4.208, 4.386, 7.156], [-2.021, 3.102, 7.342], [-8.333, 4.497, 7.426], [-6.339, 3.028, 7.325], [-4.78, 0.297, 8.678], [-5.457, 2.468, 9.536], [-2.656, 1.804, 9.662], [-8.053, 4.867, 9.944], [-7.88, 1.654, 10.221], [-5.376, 4.87, 10.7], [-2.063, 5.006, 10.682], [-3.704, 3.286, 11.655], [-3.707, 0.348, 12.086], [-0.969, 3.142, 11.972], [-6.696, 0.313, 12.249], [-6.583, 3.224, 12.082], [-0.978, 0.392, 12.458], [-2.429, 4.594, 13.655], [-5.04, 4.613, 13.669], [-5.084, 1.909, 13.678], [-2.455, 1.945, 13.703], [-7.98, 4.577, 13.792], [-7.968, 1.904, 13.818], [-1.016, 0.29, 15.178], [-6.528, 0.288, 15.156], [-6.52, 3.281, 15.389], [-1.022, 3.282, 15.428], [-3.767, 0.319, 15.197], [-3.774, 3.268, 15.448], [-7.938, 1.669, 16.877], [-5.166, 1.658, 16.916], [-2.393, 1.658, 16.928], [-7.938, 4.865, 16.909], [-5.153, 4.88, 16.923], [-2.414, 4.877, 16.936], [-6.564, 0.317, 18.612], [-3.781, 0.319, 18.642], [-0.986, 0.32, 18.6], [-6.554, 3.268, 18.373], [-3.782, 3.268, 18.41], [-0.993, 3.265, 18.374], [-7.943, 1.924, 20.082], [-5.182, 1.917, 20.109], [-2.386, 1.917, 20.099], [-7.954, 4.617, 20.082], [-5.18, 4.621, 20.11], [-2.372, 4.622, 20.105]]}}, {"contact_face": "(110)", "contact_strains_percent": [-0.9, -0.9], "area_angstrom2": 74.0, "formula": "As15Cu39Ga36Pd44Sb18", "electron_barrier_eV": 0.28, "hole_barrier_eV": 0.13, "interface_energy_J_per_m2": -0.18, "depth_of_the_deepest_atom_whose_bonding_differs_from_the_bulks_angstrom": 4.2, "k_mesh": [4, 4, 1], "largest_force_eV_per_angstrom": 0.064, "relaxation_settled": true, "thickest_mixed_layer_angstrom": 2.6, "contact_atoms": 83, "contact_atoms_over_3.6_angstrom_from_the_semiconductors": 40, "structure_from_the_learned_potential": {"lattice_angstrom": [[4.176, 5.905, 0.0], [-8.351, 5.905, 0.0], [0.652, 3.053, 38.045]], "species": ["Cu", "Cu", "Pd", "Cu", "Cu", "Cu", "Pd", "Pd", "Cu", "Pd", "Pd", "Pd", "Cu", "Cu", "Cu", "Ga", "Ga", "Pd", "Pd", "Pd", "Cu", "Ga", "Cu", "Pd", "Sb", "Pd", "Pd", "Pd", "Sb", "Sb", "As", "As", "As", "Ga", "Ga", "Ga", "Ga", "Ga", "Ga", "Sb", "Sb", "Sb", "As", "Ga", "As", "Ga", "As", "Ga", "Ga", "Sb", "Ga", "Sb", "Ga", "Sb", "As", "Ga", "As", "Ga", "As", "Ga", "Ga", "Sb", "Ga", "Sb", "Ga", "Sb", "As", "Ga", "As", "Ga", "As", "Ga", "Ga", "Sb", "Ga", "Sb", "Ga", "Sb", "As", "As", "As", "Ga", "Ga", "Ga", "Ga", "Sb", "Pd", "Pd", "Sb", "Pd", "Ga", "Sb", "Pd", "Pd", "Pd", "Pd", "Cu", "Ga", "Cu", "Ga", "Cu", "Ga", "Ga", "Cu", "Cu", "Pd", "Cu", "Cu", "Pd", "Pd", "Cu", "Pd", "Cu", "Cu", "Pd", "Pd", "Pd", "Pd", "Pd", "Pd", "Pd", "Pd", "Cu", "Cu", "Cu", "Cu", "Cu", "Cu", "Pd", "Pd", "Pd", "Pd", "Pd", "Pd", "Cu", "Cu", "Cu", "Cu", "Cu", "Cu", "Pd", "Pd", "Pd", "Pd", "Pd", "Pd", "Cu", "Cu", "Cu", "Cu", "Cu", "Cu"], "cartesian_positions_angstrom": [[-2.735, 10.938, -15.765], [-1.269, 7.083, -15.712], [0.752, 5.544, -15.734], [1.467, 7.994, -15.681], [0.058, 3.072, -15.68], [2.82, 4.046, -15.79], [3.57, 6.519, -15.667], [-3.416, 8.497, -15.67], [-4.122, 6.078, -15.571], [-6.23, 7.482, -15.554], [-0.578, 9.525, -15.499], [-2.021, 4.613, -15.522], [-2.472, 6.476, -13.682], [-4.189, 10.379, -13.783], [2.154, 5.947, -13.66], [-0.269, 5.004, -13.555], [-2.152, 9.012, -13.558], [-5.788, 5.513, -13.523], [-1.434, 2.756, -13.516], [1.6, 3.383, -13.546], [-4.481, 7.904, -13.436], [-3.52, 4.245, -13.296], [0.366, 0.965, -13.314], [0.063, 7.61, -13.315], [-6.215, 7.519, -11.588], [-4.008, 6.04, -11.495], [2.944, 4.728, -11.502], [-1.56, 4.712, -11.464], [2.048, 7.246, -11.436], [-1.676, 7.344, -11.29], [0.004, 4.472, -9.452], [-4.126, 4.585, -9.464], [-4.129, 10.435, -9.418], [-6.234, 9.079, -9.347], [-2.022, 9.143, -9.299], [-2.094, 3.111, -9.293], [-0.038, 5.764, -7.34], [-4.172, 11.718, -7.31], [-4.166, 5.811, -7.311], [-2.082, 7.401, -7.316], [-6.259, 7.388, -7.32], [2.058, 7.341, -7.29], [-4.176, 4.429, -5.22], [-2.088, 8.96, -5.22], [-4.176, 10.334, -5.22], [2.088, 3.055, -5.22], [0.0, 4.429, -5.22], [-2.088, 3.055, -5.22], [-4.176, 5.803, -3.132], [-2.088, 7.381, -3.132], [-4.176, 11.708, -3.132], [-6.264, 7.381, -3.132], [0.0, 5.803, -3.132], [2.088, 7.381, -3.132], [-4.176, 4.429, -1.044], [-2.088, 8.96, -1.044], [-4.176, 10.334, -1.044], [2.088, 3.055, -1.044], [0.0, 4.429, -1.044], [-2.088, 3.055, -1.044], [-4.176, 5.803, 1.044], [-2.088, 7.381, 1.044], [-4.176, 11.708, 1.044], [-6.264, 7.381, 1.044], [0.0, 5.803, 1.044], [2.088, 7.381, 1.044], [-4.176, 4.429, 3.132], [-2.088, 8.96, 3.132], [-4.176, 10.334, 3.132], [2.088, 3.055, 3.132], [0.0, 4.429, 3.132], [-2.088, 3.055, 3.132], [-4.176, 5.803, 5.22], [-2.088, 7.381, 5.22], [-4.176, 11.708, 5.22], [-6.264, 7.381, 5.22], [0.0, 5.803, 5.22], [2.088, 7.381, 5.22], [-4.292, 4.257, 7.179], [0.001, 4.516, 7.297], [-4.125, 10.456, 7.348], [2.122, 3.272, 7.151], [-2.086, 3.074, 7.345], [-2.34, 8.746, 7.417], [-4.928, 5.164, 9.364], [-6.007, 7.823, 9.37], [-7.649, 5.73, 9.44], [-1.511, 4.868, 9.388], [-0.856, 7.627, 9.501], [-3.416, 7.225, 9.509], [0.933, 5.404, 9.685], [-1.36, 1.573, 9.53], [-2.023, 9.648, 11.126], [-3.462, 4.905, 11.423], [0.706, 1.667, 11.537], [-4.903, 8.608, 11.632], [-1.477, 3.236, 11.665], [-4.092, 10.994, 11.84], [0.127, 8.214, 11.826], [1.322, 4.139, 11.892], [-0.714, 5.701, 11.789], [-2.717, 7.267, 11.939], [-5.59, 6.092, 12.014], [2.119, 6.682, 11.93], [-4.828, 4.146, 13.656], [2.846, 4.681, 13.851], [-3.363, 9.117, 13.712], [-2.149, 5.142, 13.736], [-0.07, 3.695, 13.868], [-4.176, 6.674, 13.961], [-0.622, 1.246, 13.847], [-2.741, 2.673, 13.934], [-6.324, 8.142, 13.837], [0.719, 6.119, 13.806], [-6.934, 5.653, 14.013], [-1.323, 7.592, 13.926], [-4.824, 8.629, 15.899], [-0.697, 5.622, 15.908], [0.722, 1.722, 16.009], [-2.04, 9.599, 15.906], [-3.485, 4.66, 15.925], [2.114, 6.618, 15.944], [-4.152, 11.067, 16.111], [0.026, 8.09, 16.082], [1.414, 4.172, 15.991], [-5.531, 6.167, 16.159], [-2.751, 7.131, 16.072], [-1.389, 3.175, 16.088], [-4.089, 6.632, 18.21], [0.077, 3.667, 18.141], [-6.956, 5.67, 18.231], [-1.4, 7.628, 18.174], [-2.799, 2.707, 18.182], [2.776, 4.675, 18.156], [-3.463, 9.123, 18.053], [0.674, 6.147, 18.037], [-6.155, 8.108, 18.077], [-4.884, 4.19, 18.095], [-2.024, 5.134, 18.052], [-0.716, 1.23, 18.093], [-3.418, 4.664, 20.211], [0.75, 1.701, 20.181], [-2.122, 9.629, 20.269], [-0.664, 5.641, 20.227], [2.025, 6.658, 20.196], [-4.793, 8.611, 20.252], [-2.724, 7.13, 20.367], [1.454, 4.17, 20.301], [-5.472, 6.161, 20.326], [-0.076, 8.13, 20.284], [-1.319, 3.179, 20.237], [-4.258, 11.09, 20.322]]}, "structure_relaxed_in_r2scan": {"lattice_angstrom": [[4.176, 5.905, 0.0], [-8.351, 5.905, 0.0], [0.676, 3.006, 38.04]], "species": ["Cu", "Cu", "Pd", "Cu", "Cu", "Cu", "Pd", "Pd", "Cu", "Pd", "Pd", "Pd", "Cu", "Cu", "Cu", "Ga", "Ga", "Pd", "Pd", "Pd", "Cu", "Ga", "Cu", "Pd", "Sb", "Pd", "Pd", "Pd", "Sb", "Sb", "As", "As", "As", "Ga", "Ga", "Ga", "Ga", "Ga", "Ga", "Sb", "Sb", "Sb", "As", "Ga", "As", "Ga", "As", "Ga", "Ga", "Sb", "Ga", "Sb", "Ga", "Sb", "As", "Ga", "As", "Ga", "As", "Ga", "Ga", "Sb", "Ga", "Sb", "Ga", "Sb", "As", "Ga", "As", "Ga", "As", "Ga", "Ga", "Sb", "Ga", "Sb", "Ga", "Sb", "As", "As", "As", "Ga", "Ga", "Ga", "Ga", "Sb", "Pd", "Pd", "Sb", "Pd", "Ga", "Sb", "Pd", "Pd", "Pd", "Pd", "Cu", "Ga", "Cu", "Ga", "Cu", "Ga", "Ga", "Cu", "Cu", "Pd", "Cu", "Cu", "Pd", "Pd", "Cu", "Pd", "Cu", "Cu", "Pd", "Pd", "Pd", "Pd", "Pd", "Pd", "Pd", "Pd", "Cu", "Cu", "Cu", "Cu", "Cu", "Cu", "Pd", "Pd", "Pd", "Pd", "Pd", "Pd", "Cu", "Cu", "Cu", "Cu", "Cu", "Cu", "Pd", "Pd", "Pd", "Pd", "Pd", "Pd", "Cu", "Cu", "Cu", "Cu", "Cu", "Cu"], "cartesian_positions_angstrom": [[-2.77, 10.979, -15.74], [-1.308, 7.082, -15.737], [0.742, 5.586, -15.74], [1.45, 8.032, -15.703], [0.079, 3.088, -15.653], [2.795, 4.068, -15.737], [3.526, 6.548, -15.707], [-3.434, 8.525, -15.677], [-4.098, 6.095, -15.578], [-6.208, 7.504, -15.571], [-0.595, 9.551, -15.554], [-2.015, 4.613, -15.533], [-2.502, 6.505, -13.652], [-4.183, 10.393, -13.764], [2.174, 5.942, -13.653], [-0.31, 4.992, -13.585], [-2.15, 9.005, -13.592], [-5.715, 5.485, -13.548], [-1.426, 2.687, -13.516], [1.595, 3.401, -13.49], [-4.489, 7.934, -13.413], [-3.486, 4.227, -13.324], [0.446, 0.977, -13.43], [0.042, 7.61, -13.439], [-6.214, 7.429, -11.602], [-3.939, 6.014, -11.453], [2.959, 4.739, -11.459], [-1.548, 4.624, -11.47], [1.917, 7.221, -11.412], [-1.524, 7.246, -11.274], [-0.032, 4.434, -9.417], [-4.138, 4.577, -9.425], [-4.114, 10.429, -9.393], [-6.231, 9.074, -9.403], [-2.023, 9.117, -9.339], [-2.129, 3.103, -9.272], [-0.045, 5.762, -7.325], [-4.164, 11.71, -7.293], [-4.164, 5.823, -7.29], [-2.082, 7.408, -7.32], [-6.258, 7.402, -7.341], [2.058, 7.327, -7.279], [-4.176, 4.429, -5.22], [-2.088, 8.96, -5.22], [-4.176, 10.334, -5.22], [2.088, 3.055, -5.22], [0.0, 4.429, -5.22], [-2.088, 3.055, -5.22], [-4.176, 5.803, -3.132], [-2.088, 7.381, -3.132], [-4.176, 11.708, -3.132], [-6.264, 7.381, -3.132], [0.0, 5.803, -3.132], [2.088, 7.381, -3.132], [-4.176, 4.429, -1.044], [-2.088, 8.96, -1.044], [-4.176, 10.334, -1.044], [2.088, 3.055, -1.044], [0.0, 4.429, -1.044], [-2.088, 3.055, -1.044], [-4.176, 5.803, 1.044], [-2.088, 7.381, 1.044], [-4.176, 11.708, 1.044], [-6.264, 7.381, 1.044], [0.0, 5.803, 1.044], [2.088, 7.381, 1.044], [-4.176, 4.429, 3.132], [-2.088, 8.96, 3.132], [-4.176, 10.334, 3.132], [2.088, 3.055, 3.132], [0.0, 4.429, 3.132], [-2.088, 3.055, 3.132], [-4.176, 5.803, 5.22], [-2.088, 7.381, 5.22], [-4.176, 11.708, 5.22], [-6.264, 7.381, 5.22], [0.0, 5.803, 5.22], [2.088, 7.381, 5.22], [-4.343, 4.211, 7.183], [-0.01, 4.497, 7.27], [-4.139, 10.45, 7.342], [2.106, 3.258, 7.17], [-2.105, 3.08, 7.35], [-2.387, 8.71, 7.438], [-4.889, 5.214, 9.348], [-5.982, 7.858, 9.412], [-7.64, 5.767, 9.412], [-1.529, 4.862, 9.363], [-0.834, 7.584, 9.536], [-3.387, 7.273, 9.48], [0.944, 5.365, 9.629], [-1.378, 1.547, 9.54], [-1.967, 9.658, 11.177], [-3.433, 4.917, 11.432], [0.666, 1.643, 11.596], [-4.899, 8.61, 11.72], [-1.49, 3.234, 11.623], [-4.076, 10.968, 11.798], [0.173, 8.212, 11.811], [1.314, 4.149, 11.834], [-0.692, 5.729, 11.8], [-2.716, 7.279, 11.923], [-5.577, 6.1, 11.98], [2.155, 6.681, 11.972], [-4.811, 4.156, 13.681], [2.84, 4.69, 13.809], [-3.363, 9.11, 13.795], [-2.135, 5.162, 13.762], [-0.063, 3.707, 13.818], [-4.182, 6.675, 13.939], [-0.622, 1.252, 13.912], [-2.717, 2.698, 13.911], [-6.334, 8.136, 13.885], [0.727, 6.144, 13.843], [-6.934, 5.646, 13.969], [-1.311, 7.609, 13.891], [-4.839, 8.627, 15.932], [-0.692, 5.627, 15.925], [0.73, 1.716, 16.041], [-2.028, 9.601, 15.934], [-3.467, 4.663, 15.942], [2.114, 6.62, 15.972], [-4.15, 11.058, 16.055], [0.032, 8.095, 16.035], [1.408, 4.17, 15.951], [-5.528, 6.16, 16.114], [-2.75, 7.14, 16.029], [-1.366, 3.177, 16.051], [-4.092, 6.634, 18.174], [0.079, 3.677, 18.12], [-6.961, 5.669, 18.191], [-1.387, 7.635, 18.139], [-2.797, 2.713, 18.141], [2.781, 4.681, 18.118], [-3.466, 9.12, 18.075], [0.683, 6.154, 18.067], [-6.165, 8.107, 18.12], [-4.876, 4.199, 18.107], [-2.02, 5.146, 18.08], [-0.713, 1.238, 18.117], [-3.43, 4.675, 20.212], [0.731, 1.702, 20.204], [-2.111, 9.62, 20.254], [-0.642, 5.64, 20.243], [2.045, 6.654, 20.211], [-4.79, 8.597, 20.272], [-2.705, 7.128, 20.32], [1.471, 4.164, 20.276], [-5.498, 6.159, 20.286], [-0.052, 8.131, 20.258], [-1.344, 3.186, 20.197], [-4.235, 11.079, 20.285]]}}, {"contact_face": "(100)", "contact_strains_percent": [5.1, -0.9], "area_angstrom2": 74.0, "formula": "As15Cu32Ga36Pd41Sb19", "electron_barrier_eV": 0.13, "hole_barrier_eV": 0.28, "interface_energy_J_per_m2": -0.16, "rough_electron_barriers_at_the_semiconductors_upper_and_lower_faces_from_the_field_in_its_middle_eV": [0.23, 0.03], "k_mesh": [4, 2, 1], "largest_force_eV_per_angstrom": 0.038, "relaxation_settled": true, "thickest_mixed_layer_angstrom": 2.8, "contact_atoms": 73, "contact_atoms_over_3.6_angstrom_from_the_semiconductors": 39, "structure_from_the_learned_potential": {"lattice_angstrom": [[0.0, 5.905, 0.0], [-12.527, 0.0, 0.0], [5.812, -0.436, 36.759]], "species": ["Pd", "Pd", "Pd", "Pd", "Pd", "Pd", "Pd", "Pd", "Cu", "Cu", "Cu", "Cu", "Cu", "Cu", "Cu", "Cu", "Pd", "Pd", "Pd", "Pd", "Pd", "Pd", "Pd", "Pd", "Ga", "Ga", "Ga", "Sb", "Sb", "Sb", "Sb", "Pd", "As", "As", "As", "Ga", "Ga", "Ga", "Ga", "Ga", "Ga", "Sb", "Sb", "Sb", "As", "Ga", "As", "Ga", "As", "Ga", "Ga", "Sb", "Ga", "Sb", "Ga", "Sb", "As", "Ga", "As", "Ga", "As", "Ga", "Ga", "Sb", "Ga", "Sb", "Ga", "Sb", "As", "Ga", "As", "Ga", "As", "Ga", "Ga", "Sb", "Ga", "Sb", "Ga", "Sb", "As", "As", "Ga", "Ga", "Ga", "As", "Ga", "Sb", "Ga", "Sb", "Pd", "Sb", "Pd", "Ga", "Ga", "Pd", "Pd", "Pd", "Pd", "Pd", "Pd", "Ga", "Ga", "Cu", "Cu", "Cu", "Cu", "Cu", "Cu", "Cu", "Cu", "Pd", "Pd", "Pd", "Pd", "Pd", "Pd", "Pd", "Pd", "Cu", "Cu", "Cu", "Cu", "Cu", "Cu", "Cu", "Cu", "Pd", "Pd", "Pd", "Pd", "Pd", "Pd", "Pd", "Pd", "Cu", "Cu", "Cu", "Cu", "Cu", "Cu", "Cu", "Cu"], "cartesian_positions_angstrom": [[-7.79, 3.243, -16.333], [-4.642, 3.214, -16.365], [-4.705, 6.164, -16.329], [-7.726, 6.14, -16.295], [-1.479, 3.244, -16.154], [-1.475, 6.148, -16.14], [-10.876, 3.222, -16.12], [-10.88, 6.171, -16.101], [-6.22, 1.823, -14.977], [-3.137, 1.752, -14.9], [-6.19, 4.587, -14.88], [-9.22, 1.751, -14.826], [-3.191, 4.677, -14.861], [-9.212, 4.681, -14.791], [-12.466, 1.755, -14.648], [-12.448, 4.7, -14.649], [-4.763, 6.188, -13.45], [-7.599, 6.166, -13.389], [-4.721, 3.135, -13.252], [-7.648, 3.157, -13.204], [-1.696, 3.282, -13.193], [-10.71, 3.28, -13.166], [-1.71, 6.147, -13.198], [-10.696, 6.148, -13.161], [-12.477, 4.74, -12.006], [-3.432, 4.765, -11.927], [-8.974, 4.767, -11.884], [-12.462, 1.749, -11.73], [-6.179, 1.598, -11.52], [-9.298, 1.755, -11.511], [-3.088, 1.75, -11.528], [-6.122, 4.785, -11.28], [-12.523, 4.394, -9.459], [-4.157, 4.545, -9.404], [-8.365, 4.512, -9.392], [-6.259, 3.127, -9.309], [-10.418, 3.05, -9.334], [-2.11, 3.073, -9.329], [-12.526, 5.764, -7.341], [-8.361, 5.832, -7.283], [-4.165, 5.84, -7.279], [-6.263, 1.48, -7.301], [-10.458, 1.446, -7.296], [-2.066, 1.453, -7.299], [-8.351, 4.429, -5.22], [-10.439, 3.055, -5.22], [-4.176, 4.429, -5.22], [-6.264, 3.055, -5.22], [-12.527, 4.429, -5.22], [-2.088, 3.055, -5.22], [-8.351, 5.803, -3.132], [-10.439, 1.476, -3.132], [-4.176, 5.803, -3.132], [-6.264, 1.476, -3.132], [-12.527, 5.803, -3.132], [-2.088, 1.476, -3.132], [-8.351, 4.429, -1.044], [-10.439, 3.055, -1.044], [-4.176, 4.429, -1.044], [-6.264, 3.055, -1.044], [-12.527, 4.429, -1.044], [-2.088, 3.055, -1.044], [-8.351, 5.803, 1.044], [-10.439, 1.476, 1.044], [-4.176, 5.803, 1.044], [-6.264, 1.476, 1.044], [-12.527, 5.803, 1.044], [-2.088, 1.476, 1.044], [-8.351, 4.429, 3.132], [-10.439, 3.055, 3.132], [-4.176, 4.429, 3.132], [-6.264, 3.055, 3.132], [-12.527, 4.429, 3.132], [-2.088, 3.055, 3.132], [-8.351, 5.803, 5.22], [-10.439, 1.476, 5.22], [-4.176, 5.803, 5.22], [-6.264, 1.476, 5.22], [-12.527, 5.803, 5.22], [-2.088, 1.476, 5.22], [-0.011, 4.376, 7.205], [-8.328, 4.37, 7.212], [-2.208, 3.128, 7.305], [-6.199, 3.082, 7.278], [-10.416, 3.018, 7.337], [-4.225, 4.609, 7.468], [-12.394, 5.985, 9.049], [-2.068, 1.496, 9.486], [-7.904, 4.958, 9.563], [-6.611, 1.62, 9.514], [-4.351, 0.143, 9.625], [-10.15, 1.673, 9.694], [-10.409, 4.877, 10.297], [-3.636, 4.028, 10.687], [-0.274, 4.156, 10.82], [-8.23, 2.926, 11.193], [-2.019, 5.74, 11.704], [-5.204, 2.423, 11.635], [-8.139, 5.82, 11.812], [-1.916, 2.703, 11.826], [-11.248, 2.604, 11.902], [-5.373, 5.796, 12.032], [-11.192, 5.981, 12.338], [-9.612, 4.179, 13.192], [-6.761, 4.064, 13.108], [-3.635, 4.21, 13.214], [-0.353, 4.269, 13.362], [-9.48, 1.468, 13.377], [-6.872, 1.477, 13.318], [-3.546, 1.265, 13.295], [-0.452, 1.284, 13.434], [-5.24, 5.717, 14.589], [-11.253, 2.782, 14.748], [-5.144, 2.77, 14.676], [-8.156, 5.68, 14.764], [-11.209, 5.732, 14.779], [-2.046, 2.811, 14.731], [-2.038, 5.672, 14.708], [-8.175, 2.894, 14.923], [-6.629, 1.302, 16.212], [-3.631, 1.254, 16.111], [-0.426, 1.308, 16.135], [-9.669, 1.292, 16.265], [-6.549, 4.274, 16.272], [-3.682, 4.296, 16.149], [-0.377, 4.247, 16.156], [-9.744, 4.291, 16.32], [-5.107, 5.772, 17.7], [-2.026, 5.722, 17.555], [-11.364, 5.767, 17.619], [-8.114, 5.731, 17.704], [-5.08, 2.747, 17.683], [-2.074, 2.786, 17.542], [-11.324, 2.751, 17.595], [-8.132, 2.791, 17.729], [-6.622, 1.308, 19.217], [-3.532, 1.279, 19.116], [-0.466, 1.33, 18.961], [-9.718, 1.28, 19.091], [-6.583, 4.26, 19.183], [-3.577, 4.283, 19.089], [-0.424, 4.23, 18.94], [-9.754, 4.286, 19.069]]}, "structure_relaxed_in_r2scan": {"lattice_angstrom": [[0.0, 5.905, 0.0], [-12.527, 0.0, 0.0], [5.796, -0.413, 36.762]], "species": ["Pd", "Pd", "Pd", "Pd", "Pd", "Pd", "Pd", "Pd", "Cu", "Cu", "Cu", "Cu", "Cu", "Cu", "Cu", "Cu", "Pd", "Pd", "Pd", "Pd", "Pd", "Pd", "Pd", "Pd", "Ga", "Ga", "Ga", "Sb", "Sb", "Sb", "Sb", "Pd", "As", "As", "As", "Ga", "Ga", "Ga", "Ga", "Ga", "Ga", "Sb", "Sb", "Sb", "As", "Ga", "As", "Ga", "As", "Ga", "Ga", "Sb", "Ga", "Sb", "Ga", "Sb", "As", "Ga", "As", "Ga", "As", "Ga", "Ga", "Sb", "Ga", "Sb", "Ga", "Sb", "As", "Ga", "As", "Ga", "As", "Ga", "Ga", "Sb", "Ga", "Sb", "Ga", "Sb", "As", "As", "Ga", "Ga", "Ga", "As", "Ga", "Sb", "Ga", "Sb", "Pd", "Sb", "Pd", "Ga", "Ga", "Pd", "Pd", "Pd", "Pd", "Pd", "Pd", "Ga", "Ga", "Cu", "Cu", "Cu", "Cu", "Cu", "Cu", "Cu", "Cu", "Pd", "Pd", "Pd", "Pd", "Pd", "Pd", "Pd", "Pd", "Cu", "Cu", "Cu", "Cu", "Cu", "Cu", "Cu", "Cu", "Pd", "Pd", "Pd", "Pd", "Pd", "Pd", "Pd", "Pd", "Cu", "Cu", "Cu", "Cu", "Cu", "Cu", "Cu", "Cu"], "cartesian_positions_angstrom": [[-7.756, 3.24, -16.288], [-4.665, 3.218, -16.325], [-4.636, 6.152, -16.313], [-7.775, 6.135, -16.271], [-1.4, 3.228, -16.184], [-1.454, 6.15, -16.193], [-10.902, 3.214, -16.155], [-10.859, 6.165, -16.15], [-6.214, 1.752, -14.962], [-3.066, 1.762, -14.921], [-6.184, 4.646, -14.857], [-9.261, 1.759, -14.818], [-3.094, 4.649, -14.877], [-9.272, 4.657, -14.79], [-12.442, 1.719, -14.706], [-12.433, 4.716, -14.7], [-4.668, 6.185, -13.468], [-7.652, 6.152, -13.362], [-4.662, 3.131, -13.347], [-7.668, 3.17, -13.26], [-1.584, 3.236, -13.205], [-10.795, 3.238, -13.175], [-1.62, 6.156, -13.213], [-10.763, 6.156, -13.177], [-12.467, 4.723, -11.95], [-3.347, 4.718, -11.981], [-9.055, 4.723, -11.912], [-12.44, 1.699, -11.578], [-6.153, 1.65, -11.63], [-9.278, 1.722, -11.489], [-3.092, 1.726, -11.518], [-6.029, 4.808, -11.336], [-12.544, 4.417, -9.414], [-4.132, 4.557, -9.436], [-8.433, 4.499, -9.414], [-6.281, 3.16, -9.366], [-10.47, 3.023, -9.309], [-2.115, 3.066, -9.317], [-12.545, 5.77, -7.314], [-8.367, 5.818, -7.3], [-4.186, 5.832, -7.293], [-6.279, 1.501, -7.337], [-10.467, 1.43, -7.272], [-2.084, 1.45, -7.286], [-8.351, 4.429, -5.22], [-10.439, 3.055, -5.22], [-4.176, 4.429, -5.22], [-6.264, 3.055, -5.22], [-12.527, 4.429, -5.22], [-2.088, 3.055, -5.22], [-8.351, 5.803, -3.132], [-10.439, 1.476, -3.132], [-4.176, 5.803, -3.132], [-6.264, 1.476, -3.132], [-12.527, 5.803, -3.132], [-2.088, 1.476, -3.132], [-8.351, 4.429, -1.044], [-10.439, 3.055, -1.044], [-4.176, 4.429, -1.044], [-6.264, 3.055, -1.044], [-12.527, 4.429, -1.044], [-2.088, 3.055, -1.044], [-8.351, 5.803, 1.044], [-10.439, 1.476, 1.044], [-4.176, 5.803, 1.044], [-6.264, 1.476, 1.044], [-12.527, 5.803, 1.044], [-2.088, 1.476, 1.044], [-8.351, 4.429, 3.132], [-10.439, 3.055, 3.132], [-4.176, 4.429, 3.132], [-6.264, 3.055, 3.132], [-12.527, 4.429, 3.132], [-2.088, 3.055, 3.132], [-8.351, 5.803, 5.22], [-10.439, 1.476, 5.22], [-4.176, 5.803, 5.22], [-6.264, 1.476, 5.22], [-12.527, 5.803, 5.22], [-2.088, 1.476, 5.22], [-0.009, 4.347, 7.189], [-8.307, 4.383, 7.23], [-2.229, 3.084, 7.33], [-6.2, 3.05, 7.311], [-10.393, 3.029, 7.334], [-4.222, 4.58, 7.425], [-12.348, 6.039, 8.952], [-2.025, 1.455, 9.514], [-7.936, 5.065, 9.594], [-6.591, 1.628, 9.566], [-4.347, 0.068, 9.56], [-10.124, 1.744, 9.686], [-10.459, 4.921, 10.228], [-3.616, 3.963, 10.664], [-0.319, 4.287, 10.85], [-8.244, 2.994, 11.224], [-2.166, 5.758, 11.755], [-5.281, 2.519, 11.708], [-8.353, 5.867, 11.868], [-1.867, 2.72, 11.837], [-11.269, 2.666, 11.901], [-5.199, 5.864, 12.058], [-11.032, 5.992, 12.359], [-9.614, 4.132, 13.325], [-6.79, 4.205, 13.127], [-3.623, 4.146, 13.27], [-0.359, 4.385, 13.359], [-9.512, 1.579, 13.486], [-6.887, 1.412, 13.323], [-3.549, 1.4, 13.368], [-0.436, 1.205, 13.388], [-5.193, 5.737, 14.609], [-11.38, 2.805, 14.752], [-5.227, 2.805, 14.699], [-8.196, 5.713, 14.812], [-11.196, 5.756, 14.793], [-1.918, 2.824, 14.727], [-2.081, 5.702, 14.704], [-8.078, 2.904, 14.949], [-6.622, 1.266, 16.256], [-3.591, 1.349, 16.095], [-0.426, 1.257, 16.161], [-9.715, 1.384, 16.246], [-6.566, 4.353, 16.317], [-3.623, 4.243, 16.131], [-0.392, 4.34, 16.186], [-9.772, 4.234, 16.288], [-5.011, 5.784, 17.662], [-2.064, 5.749, 17.574], [-11.316, 5.777, 17.627], [-8.213, 5.753, 17.694], [-5.08, 2.774, 17.656], [-2.004, 2.798, 17.565], [-11.399, 2.776, 17.61], [-8.128, 2.802, 17.721], [-6.606, 1.29, 19.131], [-3.527, 1.346, 19.12], [-0.458, 1.293, 19.007], [-9.748, 1.355, 19.098], [-6.582, 4.309, 19.108], [-3.558, 4.253, 19.09], [-0.433, 4.301, 18.978], [-9.766, 4.241, 19.077]]}}, {"contact_face": "(110)", "contact_strains_percent": [-0.9, -0.9], "area_angstrom2": 49.3, "formula": "As12Cu26Ga25Pd31Sb12", "electron_barrier_eV": 0.05, "hole_barrier_eV": 0.36, "interface_energy_J_per_m2": -0.07, "rough_electron_barriers_at_the_semiconductors_upper_and_lower_faces_from_the_field_in_its_middle_eV": [-0.09, 0.2], "depth_of_the_deepest_atom_whose_bonding_differs_from_the_bulks_angstrom": 4.2, "k_mesh": [4, 4, 1], "largest_force_eV_per_angstrom": 0.099, "relaxation_settled": true, "thickest_mixed_layer_angstrom": 4.5, "contact_atoms": 57, "contact_atoms_over_3.6_angstrom_from_the_semiconductors": 26, "structure_from_the_learned_potential": {"lattice_angstrom": [[4.176, 5.905, 0.0], [-4.176, 5.905, 0.0], [-0.737, 0.724, 39.63]], "species": ["Cu", "Cu", "Pd", "Cu", "Pd", "Cu", "Cu", "Pd", "Cu", "Ga", "Pd", "Pd", "Sb", "Sb", "Pd", "Cu", "Pd", "Pd", "Ga", "Pd", "As", "Ga", "As", "Ga", "Pd", "Ga", "Ga", "Sb", "Sb", "As", "Ga", "As", "Ga", "Ga", "Sb", "Ga", "Sb", "As", "Ga", "As", "Ga", "Ga", "Sb", "Ga", "Sb", "As", "Ga", "As", "Ga", "Ga", "Sb", "Ga", "Sb", "As", "As", "Ga", "Ga", "Ga", "Ga", "Sb", "Sb", "Pd", "Ga", "Pd", "As", "As", "Cu", "Pd", "Cu", "Ga", "Ga", "Pd", "Pd", "Cu", "Pd", "Pd", "Pd", "Pd", "Cu", "Cu", "Cu", "Cu", "Pd", "Pd", "Pd", "Pd", "Cu", "Cu", "Cu", "Cu", "Pd", "Pd", "Pd", "Pd", "Cu", "Cu", "Cu", "Cu", "Pd", "Pd", "Pd", "Pd", "Cu", "Cu", "Cu", "Cu"], "cartesian_positions_angstrom": [[2.85, 5.314, -15.727], [0.831, 6.703, -15.631], [-1.319, 2.339, -15.614], [0.832, 3.825, -15.481], [-1.305, 8.253, -15.569], [0.74, 9.791, -15.471], [-3.432, 6.697, -15.375], [-1.279, 5.247, -15.484], [0.702, 5.436, -13.543], [-1.614, 6.875, -13.553], [0.747, 7.999, -13.44], [3.179, 6.587, -13.341], [-1.25, 9.834, -13.316], [-0.865, 3.325, -13.181], [-2.942, 4.907, -12.993], [-3.407, 7.009, -11.445], [-0.69, 6.296, -11.309], [1.054, 3.817, -11.375], [1.768, 6.776, -11.242], [0.177, 9.023, -10.989], [0.416, 11.145, -9.813], [-1.84, 8.165, -9.898], [-0.346, 4.666, -9.477], [2.056, 8.904, -9.454], [2.218, 5.085, -9.228], [0.017, 11.678, -7.337], [-0.059, 5.795, -7.262], [-2.107, 7.444, -7.356], [2.063, 7.356, -7.334], [0.0, 10.334, -5.22], [2.088, 3.055, -5.22], [0.0, 4.429, -5.22], [-2.088, 3.055, -5.22], [0.0, 11.708, -3.132], [-2.088, 7.381, -3.132], [0.0, 5.803, -3.132], [2.088, 7.381, -3.132], [0.0, 10.334, -1.044], [2.088, 3.055, -1.044], [0.0, 4.429, -1.044], [-2.088, 3.055, -1.044], [0.0, 11.708, 1.044], [-2.088, 7.381, 1.044], [0.0, 5.803, 1.044], [2.088, 7.381, 1.044], [0.0, 10.334, 3.132], [2.088, 3.055, 3.132], [0.0, 4.429, 3.132], [-2.088, 3.055, 3.132], [0.0, 11.708, 5.22], [-2.088, 7.381, 5.22], [0.0, 5.803, 5.22], [2.088, 7.381, 5.22], [-0.046, 4.346, 7.215], [0.026, 10.365, 7.318], [-2.074, 8.993, 7.281], [2.045, 8.891, 7.373], [0.043, 5.599, 9.292], [-3.882, 5.776, 9.411], [2.05, 7.357, 9.542], [-2.162, 8.005, 9.727], [-1.782, 5.714, 11.017], [0.061, 7.727, 11.326], [-0.109, 1.566, 11.376], [0.276, 4.189, 11.431], [0.045, 10.52, 11.626], [2.146, 4.621, 13.045], [-0.015, 6.051, 13.318], [-2.193, 4.534, 13.322], [2.165, 7.502, 13.396], [-2.197, 7.44, 13.408], [-0.06, 8.85, 13.533], [0.004, 3.131, 13.624], [-0.034, 11.893, 13.662], [2.062, 5.965, 15.411], [-2.139, 6.013, 15.493], [-2.113, 8.98, 15.498], [2.053, 8.965, 15.518], [-0.025, 10.431, 15.661], [-0.046, 4.599, 15.692], [-0.026, 7.429, 15.683], [-0.044, 1.558, 15.677], [-0.033, 6.009, 17.801], [-0.025, 8.958, 17.757], [-0.027, 11.91, 17.762], [-0.033, 3.055, 17.746], [2.056, 4.54, 17.635], [2.059, 7.455, 17.616], [-2.116, 4.541, 17.652], [-2.118, 7.492, 17.647], [-2.112, 6.016, 19.795], [-2.111, 8.956, 19.802], [2.053, 6.005, 19.781], [2.054, 8.955, 19.773], [-0.033, 4.487, 19.899], [-0.029, 7.499, 19.909], [-0.027, 10.455, 19.895], [-0.032, 1.583, 19.898], [-0.003, 11.936, 22.041], [0.017, 3.024, 22.054], [0.013, 5.97, 21.97], [0.002, 8.999, 22.0], [-2.082, 4.542, 21.898], [-2.058, 7.458, 21.945], [2.094, 4.545, 21.908], [2.074, 7.485, 21.89]]}, "structure_relaxed_in_r2scan": {"lattice_angstrom": [[4.176, 5.905, 0.0], [-4.176, 5.905, 0.0], [-0.74, 0.72, 39.635]], "species": ["Cu", "Cu", "Pd", "Cu", "Pd", "Cu", "Cu", "Pd", "Cu", "Ga", "Pd", "Pd", "Sb", "Sb", "Pd", "Cu", "Pd", "Pd", "Ga", "Pd", "As", "Ga", "As", "Ga", "Pd", "Ga", "Ga", "Sb", "Sb", "As", "Ga", "As", "Ga", "Ga", "Sb", "Ga", "Sb", "As", "Ga", "As", "Ga", "Ga", "Sb", "Ga", "Sb", "As", "Ga", "As", "Ga", "Ga", "Sb", "Ga", "Sb", "As", "As", "Ga", "Ga", "Ga", "Ga", "Sb", "Sb", "Pd", "Ga", "Pd", "As", "As", "Cu", "Pd", "Cu", "Ga", "Ga", "Pd", "Pd", "Cu", "Pd", "Pd", "Pd", "Pd", "Cu", "Cu", "Cu", "Cu", "Pd", "Pd", "Pd", "Pd", "Cu", "Cu", "Cu", "Cu", "Pd", "Pd", "Pd", "Pd", "Cu", "Cu", "Cu", "Cu", "Pd", "Pd", "Pd", "Pd", "Cu", "Cu", "Cu", "Cu"], "cartesian_positions_angstrom": [[2.85, 5.31, -15.721], [0.831, 6.696, -15.661], [-1.33, 2.353, -15.618], [0.815, 3.842, -15.512], [-1.326, 8.273, -15.563], [0.734, 9.78, -15.513], [-3.437, 6.699, -15.435], [-1.291, 5.268, -15.478], [0.732, 5.425, -13.554], [-1.647, 6.905, -13.563], [0.789, 7.982, -13.478], [3.24, 6.592, -13.375], [-1.2, 9.847, -13.338], [-0.814, 3.34, -13.207], [-2.903, 4.88, -13.018], [-3.374, 6.984, -11.455], [-0.681, 6.285, -11.358], [1.066, 3.866, -11.351], [1.789, 6.735, -11.299], [0.175, 9.046, -11.01], [0.166, 11.178, -9.849], [-1.845, 8.127, -9.914], [-0.46, 4.666, -9.511], [2.065, 8.765, -9.514], [2.013, 5.144, -9.094], [0.053, 11.646, -7.354], [-0.017, 5.761, -7.27], [-2.066, 7.425, -7.353], [2.102, 7.369, -7.292], [0.0, 10.334, -5.22], [2.088, 3.055, -5.22], [0.0, 4.429, -5.22], [-2.088, 3.055, -5.22], [0.0, 11.708, -3.132], [-2.088, 7.381, -3.132], [0.0, 5.803, -3.132], [2.088, 7.381, -3.132], [0.0, 10.334, -1.044], [2.088, 3.055, -1.044], [0.0, 4.429, -1.044], [-2.088, 3.055, -1.044], [0.0, 11.708, 1.044], [-2.088, 7.381, 1.044], [0.0, 5.803, 1.044], [2.088, 7.381, 1.044], [0.0, 10.334, 3.132], [2.088, 3.055, 3.132], [0.0, 4.429, 3.132], [-2.088, 3.055, 3.132], [0.0, 11.708, 5.22], [-2.088, 7.381, 5.22], [0.0, 5.803, 5.22], [2.088, 7.381, 5.22], [-0.042, 4.336, 7.201], [0.021, 10.367, 7.302], [-2.072, 8.975, 7.291], [2.039, 8.888, 7.376], [0.088, 5.541, 9.3], [-3.91, 5.735, 9.41], [2.02, 7.377, 9.555], [-2.121, 8.014, 9.733], [-1.816, 5.673, 10.944], [0.044, 7.761, 11.333], [-0.082, 1.572, 11.281], [0.3, 4.196, 11.416], [-0.049, 10.524, 11.604], [2.13, 4.595, 13.123], [-0.015, 6.071, 13.302], [-2.183, 4.56, 13.321], [2.142, 7.498, 13.431], [-2.164, 7.452, 13.473], [-0.03, 8.868, 13.544], [-0.021, 3.066, 13.591], [-0.023, 11.925, 13.616], [2.069, 5.974, 15.445], [-2.134, 5.993, 15.528], [-2.109, 8.991, 15.531], [2.055, 8.98, 15.552], [-0.027, 10.449, 15.629], [-0.036, 4.592, 15.619], [-0.025, 7.431, 15.677], [-0.033, 1.558, 15.679], [-0.034, 5.997, 17.766], [-0.03, 8.962, 17.734], [-0.027, 11.913, 17.755], [-0.03, 3.06, 17.722], [2.06, 4.54, 17.673], [2.055, 7.461, 17.646], [-2.121, 4.535, 17.692], [-2.114, 7.491, 17.668], [-2.11, 6.02, 19.817], [-2.112, 8.954, 19.823], [2.053, 6.006, 19.807], [2.054, 8.954, 19.8], [-0.03, 4.491, 19.861], [-0.027, 7.497, 19.863], [-0.027, 10.447, 19.867], [-0.032, 1.59, 19.868], [-0.001, 11.934, 22.005], [0.008, 3.04, 22.02], [0.01, 5.975, 21.933], [-0.0, 8.986, 21.974], [-2.088, 4.545, 21.918], [-2.071, 7.47, 21.966], [2.098, 4.543, 21.925], [2.08, 7.481, 21.918]]}}], "notes_on_the_results": {"notes": ["at electron barriers under 0.19 eV the Fermi level is inside r²SCAN's own conduction band, whose electrons may hold the barrier up", "in all of its cells the two crystals have mixed, so the interface isn't abrupt: the barrier there is that of the mixed layer found, and not of the contact's own crystal and face, and the interface energy includes the heat of that reaction, as far as this thin cell and short search let it go", "the search could add or remove atoms at the chemical potentials given, as if from a reservoir, and the interface energy includes what that gained; had the two crystals been their only source, with pure elements left over or the alloy's proportions shifted, the same cells would give −0.03 J/m², or less if those elements reacted in turn"]}, "run_times": ["structure search with the learned potential PET-MAD, 4 runs (103 to 152 atoms): 419 to 820 s each on 16 vCPUs (AMD EPYC).", "r²SCAN relaxation in our DFT code, 4 runs (103 to 152 atoms): 146 to 509 s each on 16 vCPUs (AMD EPYC, Intel Xeon).", "r²SCAN single point in our DFT code (103 atoms): 1,592 s on 16 vCPUs (AMD EPYC).", "r²SCAN single point in our DFT code (152 atoms): 253 s on 60 vCPUs (Intel Xeon).", "r²SCAN single point in our DFT code, 2 runs (106 to 143 atoms): 180 to 300 s each on 16 vCPUs (AMD EPYC, Intel Xeon)."]}